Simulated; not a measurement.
{"formula": "Li2CdMnF6", "space_group": "R3", "property": "effective masses", "method": {"name": "r²SCAN+U without spin–orbit coupling or phonons, as the bare bands' conductivity masses, averaged over each edge's carriers at 300 K", "program": "The DFT code and BoltzTraP2 26.3.1"}, "notes": ["A carrier's mass is the harmonic mean over directions.", "The distance to the next band is the least at one k-point, among the states within 0.1 eV of the edge.", "A density-of-states mass is that of one band with both spins which would hold as many carriers.", "The moments are held in their order, which a real crystal may have lost at 300 K. Another order, even of nearly the same energy, can halve or double a heavy mass.", "These masses can depend strongly on the U, and with the same U two codes differed by a quarter in one of our tests. Real carriers in such a crystal may hop as small polarons, which are left out.", "The remaining notes are on the crystal's structure and ground state.", "In our tests on five chlorides and bromides, the gap in r²SCAN with a U was up to 1.5 eV too narrow. We have tested no fluoride, whose gap may be several eV too narrow.", "r²SCAN+U can choose the wrong magnetic order, or give one to a crystal that really has none."], "caution": "Some of these results are doubtful; see the notes after them.", "structure": {"cell": {"a": 5.286, "c": 14.02}, "sites": [["Li", "3a", 0, 0, 0], ["Li", "3a", 0, 0, 0.497], ["Cd", "3a", 0, 0, 0.2147], ["Mn", "3a", 0, 0, 0.7098], ["F", "9b", 0.0108, 0.6402, 0.7667], ["F", "9b", 0.0165, 0.3948, 0.2696]], "relaxed_in": "r²SCAN+U (U = 1.7 eV on Mn)", "starting_structure": "a calculated one from the Alexandria database"}, "values": {"electron_mass_mₑ": 0.57, "electron_density_of_states_mass_mₑ": 0.36, "effective_density_of_conduction_states_at_300_K_per_cm3": 5.3e+18, "conduction_bottom_at": "Γ", "distance_to_the_next_conduction_band_of_its_spin_eV": 4.25, "distance_to_the_conduction_bottom_of_the_other_spin_eV": 0.28, "hole_mass_mₑ": 20, "hole_masses_by_direction_mₑ": {"in the ab plane": 32, "along c": 11}, "hole_density_of_states_mass_mₑ": 22, "effective_density_of_valence_states_at_300_K_per_cm3": 2.5e+21, "valence_top_at": "Γ", "distance_to_the_next_valence_band_of_its_spin_eV": 0.0, "distance_to_the_valence_top_of_the_other_spin_eV": 2.35}, "ground_state": {"method": "r²SCAN+U", "program": "dft", "energy_above_hull_meV_per_atom": 34, "magnetic_order": "ferromagnetic", "kind_of_order_is_decided_in_this_method": false}, "notes_on_the_results": {"notes": ["The remaining notes are on the crystal's structure and ground state.", "The magnetic order is undecided, since the lowest states are too close to rank with confidence.", "The gap depends on the order: in r²SCAN+U and on the same k-points, another state, with opposed spins and no net moment, has a gap that is 0.18 eV wider."], "on_the_method": {"known_error": "We have no test on magnets or on bands as narrow as its holes', whose masses depend strongly on the functional and the U, and whose real carriers often hop as small polarons."}}, "run_times": {"this_property": ["r²SCAN+U single point with band energies, 6 runs (10 atoms, 392 k-points, spin-polarised): from 9 s (bands at 1 k-point) to 43 s (bands at 320 k-points) on 16 vCPUs, summing to 2.2 min.", "BoltzTraP2, band interpolation and Boltzmann transport (10 atoms, 4 bands, 439 irreducible k-points): 7 s on 4 vCPUs (Intel Xeon).", "Together these used 36 vCPU-minutes."]}}